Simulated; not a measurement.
{"formula": "Ba3Gd2O7", "space_group": "I4/mmm", "property": "plasma frequency and Fermi velocity", "method": {"name": "r²SCAN", "program": "The DFT code and BoltzTraP2 26.3.1", "known_error": "In our tests on 28 metals, its plasma frequencies missed the measured ones by 13% in the median and were mostly too high, most of all in the magnets Fe and FeSn, at 1.7 and 2.6 times the measured."}, "notes": ["BoltzTraP2 interpolated the bands from 13107 irreducible k-points. The sums over the Fermi surface are at 300 K, without spin–orbit coupling. The plasma frequency is Drude's, unscreened. All electrons are taken to have one mean free path λ, which isn't calculated. Correlations that make electrons heavier are left out.", "These are the figures of the magnetic order that is given, and can change much with that order.", "The remaining notes are on the crystal's structure and ground state.", "Without a U, r²SCAN can turn an insulating oxide or halide with moments into a metal.", "r²SCAN can give a metal moments that are too large, or that the real one lacks, and can choose the wrong order."], "caution": "Some of these results are doubtful; see the notes after them.", "structure": {"cell": {"a": 4.403, "c": 22.027}, "sites": [["Ba", "2a", 0, 0, 0], ["Ba", "4e", 0, 0, 0.1847], ["Gd", "4e", 0, 0, 0.4002], ["O", "2b", 0, 0, 0.5], ["O", "4e", 0, 0, 0.2999], ["O", "8g", 0, 0.5, 0.0982]], "relaxed_in": "r²SCAN", "starting_structure": "a calculated one from the Alexandria database"}, "values": {"plasma_frequency_eV": 2.61, "rms_fermi_velocity_1e5_m_per_s": 6.58, "resistivity_times_mean_free_path_1e-16_ohm_m2": 47.3, "lowest_plasma_frequency_eV": 0.04, "highest_plasma_frequency_eV": 3.2, "resistivity_times_mean_free_path_along_best_axis_1e-16_ohm_m2": 31.5, "resistivity_times_mean_free_path_along_worst_axis_1e-16_ohm_m2": null, "spin_polarisation_of_current_percent": 100}, "ground_state": {"method": "r²SCAN", "program": "dft", "energy_above_hull_meV_per_atom": 100, "magnetic_order": "ferromagnetic", "kind_of_order_is_decided_in_this_method": false}, "notes_on_the_results": {"notes": ["The plasma frequency is 3.20 eV in the ab plane and 0.04 along c, with a root mean square of 2.61.", "The resistivity times λ is 31.5 × 10⁻¹⁶ Ω m² in the ab plane and over 100000 along c, with a harmonic mean of 47.3. A product of over 999 isn't given as a value, since it is only rough, and the k-mesh's noise can make it far too low.", "The mean plasma frequency is 2.61 eV for the majority spin and 0.00 eV for the minority spin, which add in squares. In these sums the two spins have 0.11 and 0.00 states per eV and atom. With one relaxation time, the current's spin polarisation is 100%, in favour of the majority spin.", "These figures aren't quite converged: between the two densest k-meshes that were used, the lowest, the middle and the highest plasma frequency differ by 0.06, 0.01 and 0.01 eV.", "A plasma frequency under 0.2 eV may be mostly the k-mesh's noise.", "The remaining notes are on the crystal's structure and ground state.", "The magnetic order is undecided, since the lowest states are too close to rank with confidence."]}, "run_times": {"this_property": ["r²SCAN single point with band energies, 46 runs (12 atoms, 512 k-points, spin-polarised): from 14 s (bands at 60 k-points) to 48 s (bands at 320 k-points) on 16 vCPUs, summing to 28 min.", "BoltzTraP2, band interpolation and Boltzmann transport, 5 runs (12 atoms, 6 bands): from 4 s (108 irreducible k-points) to 20 s (1,624 irreducible k-points) on 4 vCPUs (AMD EPYC), summing to 40 s.", "BoltzTraP2, band interpolation and Boltzmann transport, 2 runs (12 atoms, 6 bands): 99 s (4,645 irreducible k-points) and 16 min (13,107 irreducible k-points) on 32 vCPUs.", "Together these used 17 vCPU-hours."]}}